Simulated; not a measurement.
{"material": "amorphous SiO₂/largely crystalline HfO₂ with an oxide layer of Ti", "family": "dipole layers between amorphous silica and largely crystalline hafnia", "design": {"dopant": "Ti", "codopant": null, "share": 50}, "added_cations_1e14_per_cm2": {"Ti": 7.26}, "method": "Learned potentials made this structure. NEP89 quenched the two films, and PET-MAD relaxed them, and then, with every mass set to 25 u, melted the middle of the stack at 5000 K, held it at 3200 K for 4.5 ps, cooled it to 1400 K in 9 ps and then to 100 K, and relaxed it. r²SCAN at 500 eV (PAW, Γ point, dipole correction) then relaxed it for up to 12 steps, towards 0.12 eV/Å. Atoms tagged 0 stayed where the potentials put them, and those tagged 2 moved as one body. The undoped stacks' and crystalline oxides' values were calculated beforehand in the DFT code, with the same PAW files. A threshold shift is the vacuum step of a blank, which is the same stack with a layer of HfO₂, less this stack's.", "check_against_measurements": "This method missed its check: for six elements, differences between mean shifts were 0.32 V off, where 0.25 was allowed and predicting no change gives 0.44. That supports a large change's direction, and not its size. The other quantities are unchecked. Measured with Ti alone, in other stacks: about +0.25 V for 1 nm of its oxide (Maeng et al., Applied Physics Letters 96, 082905, 2010).", "limits": "There is no silicon channel, gate metal or fixed charge, and the layer was put at the interface by hand. The potentials have no explicit long-range electrostatics. PET-MAD's energies favour large dipoles more than r²SCAN's do, so it probably exaggerates differences between layers. The slab's free faces can set its gap. The melt's height is fixed by an assumed volume for each oxide, which the added thickness mostly repeats.", "note": "This is one small glass. Its step scatters from glass to glass by 0.6 to 1.2 V, depending on the layer, so only the mean of many is a prediction. A state's shares are as the DFT code divides it among the atoms, and another division would give other shares.", "zero_of_the_shifts": "The blank only adds HfO₂ to HfO₂, which should shift nothing, yet its vacuum step lies 0.26 ± 0.05 V from that of the stack with no layer, for an unknown cause. So the zero of these shifts is unsure by about that much, and those from the blank were mostly more negative than the measured ones. This layer's mean shift is negative from the blank and positive from the stack with no layer, so the calculation doesn't show which way it moves a threshold.", "threshold_shift_of_all_cells_V": {"mean": -0.029, "standard_error": 0.062, "cells": 127, "mean_from_the_stack_with_no_layer": 0.234}, "r2SCAN": {"vacuum_step_hafnia_less_silica_eV": -1.79, "slab_gap_eV": 3.595, "highest_filled_state_shares": {"O": 0.95, "Si": 0.0, "Hf": 0.04, "Ti": 0.0}, "lowest_empty_state_shares": {"O": 0.21, "Si": 0.01, "Hf": 0.02, "Ti": 0.76}, "threshold_shift_V": 0.146, "largest_force_left_eV_per_angstrom": 0.199, "dopants": {"Ti": {"effective_coordination_number": 4.26, "oxygen_bond_angstrom": 1.851, "share_of_its_oxygens_on_Si": 0.37, "share_of_its_oxygens_on_Hf": 0.53}}, "Si_O_Si_bridges": 42, "oxygens_on_one_Si": 12, "O_O_bonds": 0}, "structure_from_the_learned_potentials": {"cell_angstrom": [10.5, 10.5, 29.0], "elements": "O O O O O O Si Si Si O O O Si O Si Si Si Si O O O O O Si O O O Si O O Si O O O Si O O O Si O O Si O O O O O Si Si O Si O O O O O Si O O Si O Si O Si Si Si O O Si O O O O Hf Hf O Hf Hf O O Hf O O O Hf O O O O O O O Hf O Hf O O O O O Hf Hf O O O Hf Hf Hf O Hf O Hf O O O Hf O Hf O O O O O Hf O O O O O Hf O O Hf O Hf O O O Hf O O Hf Hf O O O O O Ti O O Ti Ti Ti O Ti Ti O Ti O O O O O O O O Ti", "tags": "110011000000110100011000011101011011011011000001000010111000010101010111122221121222212121222121212221222112111121121212212111122212111111112212111111111111111111111111", "positions_angstrom": [[1.615, 4.259, 10.862], [3.765, 5.611, 10.762], [2.245, 6.961, 6.048], [9.739, 0.756, 5.262], [9.219, 10.495, 11.581], [6.413, 9.934, 10.513], [4.377, 3.445, 6.83], [8.325, 4.834, 6.61], [2.793, 5.748, 6.977], [3.972, 4.904, 6.198], [1.731, 2.239, 8.9], [9.006, 8.667, 5.59], [4.534, 9.686, 13.572], [4.05, 0.452, 12.682], [6.05, 4.673, 8.838], [6.022, 8.539, 11.276], [5.438, 9.182, 6.666], [8.047, 7.608, 6.387], [8.058, 1.578, 7.033], [2.212, 1.742, 11.384], [4.636, 7.994, 10.556], [2.16, 9.079, 7.799], [0.265, 2.458, 6.838], [9.608, 6.411, 8.621], [4.755, 3.789, 8.39], [6.612, 4.124, 10.24], [9.273, 6.61, 15.536], [10.399, 9.42, 11.404], [3.973, 8.956, 5.991], [6.06, 4.105, 12.968], [6.451, 1.424, 6.91], [0.927, 8.106, 14.907], [1.767, 6.734, 12.06], [10.213, 9.863, 7.469], [8.686, 6.833, 11.539], [10.251, 2.483, 10.857], [1.187, 9.284, 5.392], [5.717, 6.219, 9.111], [3.753, 1.291, 11.341], [9.506, 5.06, 7.723], [9.239, 6.099, 10.178], [2.508, 5.319, 11.736], [5.422, 9.258, 8.309], [1.712, 4.614, 7.449], [3.032, 2.526, 6.716], [6.487, 8.022, 6.26], [5.645, 2.652, 6.198], [4.279, 6.662, 9.65], [9.346, 2.083, 6.172], [3.34, 6.514, 8.289], [2.411, 8.58, 6.263], [6.914, 4.845, 7.457], [1.125, 9.613, 12.437], [8.411, 7.38, 7.996], [0.501, 9.483, 9.914], [7.222, 7.463, 11.256], [1.311, 2.713, 10.453], [0.404, 7.352, 8.392], [8.251, 6.157, 5.673], [1.647, 2.975, 7.471], [6.047, 0.08, 6.107], [9.315, 5.526, 14.331], [5.942, 1.275, 8.443], [6.128, 3.296, 11.557], [10.173, 9.781, 5.848], [5.454, 0.004, 9.331], [8.738, 3.546, 5.689], [4.045, 0.419, 10.008], [0.667, 8.96, 8.413], [4.683, 2.612, 11.314], [9.753, 8.007, 11.836], [5.548, 5.11, 16.021], [3.66, 3.126, 15.018], [2.101, 4.356, 22.206], [9.098, 4.349, 22.212], [0.349, 0.214, 21.914], [0.354, 6.939, 23.307], [7.327, 7.892, 19.593], [5.608, 9.287, 20.166], [7.352, 5.465, 21.927], [8.966, 5.338, 18.422], [7.352, 0.216, 21.921], [5.603, 5.795, 23.738], [0.333, 2.936, 21.723], [3.85, 1.686, 23.307], [4.038, 9.355, 18.238], [2.099, 0.546, 23.724], [9.024, 1.564, 19.731], [5.598, 2.984, 23.691], [2.074, 6.704, 19.764], [2.109, 8.239, 23.67], [3.868, 8.188, 21.719], [0.345, 1.687, 23.306], [7.368, 6.494, 18.036], [3.859, 6.941, 23.306], [0.897, 2.798, 15.063], [9.105, 8.236, 23.684], [5.602, 6.769, 19.762], [2.105, 5.799, 23.73], [2.093, 2.986, 23.673], [5.604, 9.601, 22.202], [0.417, 7.861, 19.584], [9.101, 0.541, 23.732], [3.854, 0.216, 21.912], [5.609, 8.237, 23.682], [7.299, 2.657, 19.587], [4.166, 1.443, 15.938], [5.604, 4.35, 22.215], [2.069, 9.279, 20.096], [3.909, 2.681, 19.617], [2.053, 4.004, 19.998], [5.598, 5.304, 18.157], [5.596, 0.541, 23.73], [9.191, 4.076, 20.002], [2.209, 0.971, 16.457], [7.348, 1.687, 23.314], [5.582, 1.449, 20.043], [9.1, 9.6, 22.205], [3.391, 8.556, 13.708], [9.107, 5.794, 23.736], [3.858, 2.937, 21.726], [9.179, 9.319, 19.844], [3.856, 5.463, 21.922], [2.24, 10.382, 18.299], [6.154, 2.449, 15.339], [3.851, 6.47, 18.022], [3.853, 3.943, 18.063], [9.092, 2.984, 23.69], [7.346, 2.934, 21.729], [2.102, 9.605, 22.199], [7.384, 3.977, 18.052], [0.35, 5.462, 21.921], [3.858, 7.835, 19.595], [2.244, 1.465, 19.661], [8.798, 0.073, 18.167], [9.099, 6.773, 19.855], [7.264, 2.135, 11.573], [7.063, 9.322, 18.196], [2.218, 5.252, 18.21], [5.604, 4.063, 19.982], [0.348, 8.187, 21.721], [7.356, 6.941, 23.313], [0.384, 2.471, 19.672], [7.358, 8.185, 21.724], [8.496, 4.248, 15.002], [9.34, 9.191, 16.754], [4.803, 10.329, 15.036], [5.77, 8.944, 12.835], [0.535, 2.039, 16.601], [8.637, 5.923, 12.887], [4.329, 1.289, 17.922], [1.861, 4.348, 14.668], [1.721, 8.119, 13.277], [5.643, 0.025, 18.744], [2.989, 4.752, 13.185], [8.958, 1.718, 11.91], [10.427, 7.849, 16.374], [2.084, 5.214, 16.177], [8.083, 2.521, 15.207], [0.328, 0.82, 18.22], [7.069, 1.213, 18.093], [0.204, 6.359, 17.902], [8.807, 1.867, 13.733], [1.121, 8.719, 17.833], [0.343, 5.129, 13.988], [9.178, 1.648, 16.452], [0.505, 3.467, 17.858], [5.273, 4.028, 14.679]]}, "structure_after_r2SCAN": {"cell_angstrom": [10.5, 10.5, 29.0], "elements": "O O O O O O Si Si Si O O O Si O Si Si Si Si O O O O O Si O O O Si O O Si O O O Si O O O Si O O Si O O O O O Si Si O Si O O O O O Si O O Si O Si O Si Si Si O O Si O O O O Hf Hf O Hf Hf O O Hf O O O Hf O O O O O O O Hf O Hf O O O O O Hf Hf O O O Hf Hf Hf O Hf O Hf O O O Hf O Hf O O O O O Hf O O O O O Hf O O Hf O Hf O O O Hf O O Hf Hf O O O O O Ti O O Ti Ti Ti O Ti Ti O Ti O O O O O O O O Ti", "tags": "110011000000110100011000011101011011011011000001000010111000010101010111122221121222212121222121212221222112111121121212212111122212111111112212111111111111111111111111", "positions_angstrom": [[1.681, 4.165, 10.823], [3.926, 5.454, 10.623], [2.245, 6.961, 6.048], [9.739, 0.756, 5.262], [9.197, 10.321, 11.545], [6.441, 9.893, 10.485], [4.377, 3.445, 6.83], [8.325, 4.834, 6.61], [2.793, 5.748, 6.977], [3.972, 4.904, 6.198], [1.731, 2.239, 8.9], [9.006, 8.667, 5.59], [4.655, 9.572, 13.541], [4.112, 0.312, 12.638], [6.05, 4.673, 8.838], [6.094, 8.482, 11.232], [5.438, 9.182, 6.666], [8.047, 7.608, 6.387], [8.058, 1.578, 7.033], [2.258, 1.676, 11.401], [4.672, 7.932, 10.571], [2.16, 9.079, 7.799], [0.265, 2.458, 6.838], [9.608, 6.411, 8.621], [4.755, 3.789, 8.39], [6.68, 4.077, 10.167], [9.475, 5.938, 15.506], [10.44, 9.323, 11.396], [3.973, 8.956, 5.991], [6.207, 3.981, 12.773], [6.451, 1.424, 6.91], [1.01, 7.514, 14.493], [1.959, 6.654, 11.8], [10.213, 9.863, 7.469], [8.742, 6.749, 11.513], [10.297, 2.362, 10.941], [1.187, 9.284, 5.392], [5.774, 6.237, 9.061], [3.783, 1.184, 11.33], [9.506, 5.06, 7.723], [9.27, 6.016, 10.155], [2.662, 5.209, 11.581], [5.422, 9.258, 8.309], [1.712, 4.614, 7.449], [3.032, 2.526, 6.716], [6.487, 8.022, 6.26], [5.645, 2.652, 6.198], [4.331, 6.643, 9.603], [9.346, 2.083, 6.172], [3.34, 6.514, 8.289], [2.411, 8.58, 6.263], [6.914, 4.845, 7.457], [1.18, 9.543, 12.41], [8.411, 7.38, 7.996], [0.542, 9.474, 9.914], [7.309, 7.423, 11.192], [1.328, 2.618, 10.465], [0.404, 7.352, 8.392], [8.251, 6.157, 5.673], [1.647, 2.975, 7.471], [6.047, 0.08, 6.107], [9.391, 5.109, 14.108], [5.942, 1.275, 8.443], [6.21, 3.139, 11.393], [10.173, 9.781, 5.848], [5.473, -0.008, 9.323], [8.738, 3.546, 5.689], [4.039, 0.338, 9.979], [0.667, 8.96, 8.413], [4.736, 2.494, 11.262], [9.869, 7.871, 11.807], [5.524, 4.893, 15.569], [3.58, 2.75, 14.521], [2.288, 3.745, 21.684], [9.285, 3.738, 21.691], [0.536, -0.397, 21.393], [0.541, 6.328, 22.786], [7.526, 7.302, 19.074], [5.797, 8.685, 19.647], [7.539, 4.854, 21.406], [9.168, 4.773, 17.815], [7.539, -0.396, 21.4], [5.79, 5.184, 23.217], [0.52, 2.325, 21.202], [4.037, 1.075, 22.786], [4.196, 8.681, 17.727], [2.286, -0.065, 23.203], [9.128, 0.948, 19.217], [5.784, 2.373, 23.17], [2.251, 6.109, 19.355], [2.296, 7.628, 23.149], [4.055, 7.577, 21.197], [0.532, 1.076, 22.785], [7.518, 5.878, 17.54], [4.046, 6.33, 22.785], [0.894, 2.326, 14.579], [9.292, 7.625, 23.163], [5.785, 6.183, 19.245], [2.292, 5.188, 23.209], [2.279, 2.375, 23.152], [5.791, 8.99, 21.681], [0.598, 7.274, 19.117], [9.288, -0.07, 23.21], [4.04, -0.396, 21.391], [5.796, 7.626, 23.16], [7.453, 2.075, 19.032], [4.271, 1.365, 15.747], [5.79, 3.739, 21.693], [2.258, 8.697, 19.587], [4.068, 2.045, 19.131], [2.296, 3.405, 19.494], [5.772, 4.761, 17.651], [5.782, -0.07, 23.208], [9.323, 3.477, 19.438], [2.326, 0.586, 16.053], [7.535, 1.076, 22.793], [5.788, 0.846, 19.54], [9.287, 8.989, 21.684], [3.51, 8.435, 13.678], [9.294, 5.183, 23.214], [4.045, 2.326, 21.204], [9.354, 8.713, 19.324], [4.043, 4.852, 21.401], [2.439, 9.865, 17.821], [6.043, 2.331, 15.084], [3.979, 5.766, 17.621], [4.032, 3.144, 17.398], [9.278, 2.373, 23.168], [7.533, 2.323, 21.208], [2.289, 8.994, 21.677], [7.603, 3.328, 17.381], [0.537, 4.851, 21.4], [4.014, 7.224, 19.104], [2.355, 0.882, 19.241], [8.931, -0.47, 17.618], [9.27, 6.169, 19.302], [7.313, 1.964, 11.317], [7.246, 8.736, 17.679], [2.317, 4.648, 17.801], [5.775, 3.462, 19.407], [0.535, 7.576, 21.2], [7.543, 6.33, 22.792], [0.492, 1.842, 19.161], [7.545, 7.574, 21.202], [8.545, 3.837, 14.712], [9.534, 8.691, 16.216], [5.006, 10.191, 14.983], [5.891, 8.848, 12.799], [0.631, 1.506, 16.099], [8.647, 5.809, 12.834], [4.308, 0.577, 17.622], [1.89, 3.896, 14.259], [1.911, 7.995, 13.032], [5.78, -0.608, 18.22], [3.205, 4.664, 13.025], [8.938, 1.538, 11.9], [10.649, 7.348, 16.023], [2.117, 4.7, 15.769], [7.949, 2.227, 15.199], [0.48, 0.208, 17.758], [7.138, 0.658, 17.504], [0.48, 5.766, 17.554], [8.495, 1.48, 13.672], [1.321, 8.139, 17.354], [0.354, 4.688, 13.576], [9.273, 1.158, 16.137], [0.659, 2.914, 17.401], [5.092, 3.883, 14.227]]}, "run_times": ["melt and quench of 2 cells with the learned potential PET-MAD, 64 runs (168 atoms): 2,288 to 5,323 s each on 4 vCPUs (AMD EPYC, Intel Xeon).", "r²SCAN relaxation, 128 runs (168 atoms): 71 to 881 s each on 16 vCPUs (AMD EPYC, Intel Xeon).", "HSE06 single point, 4 runs (168 atoms): 429 to 846 s each on 16 vCPUs (AMD EPYC, Intel Xeon)."]}